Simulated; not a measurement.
{"material": "amorphous Hf₀.₈Zn₀.₂O₁.₈ on GaN", "family": "amorphous insulators on GaN and silicon carbide", "design": {"channel": "GaN", "host": "Hf", "guest": "Zn", "share": 0.2, "nitrogen": 0}, "what": "one cell of amorphous Hf₀.₈Zn₀.₂O₁.₈", "formula": "Hf28Zn7O63", "method": "Quenched from the melt with the learned potential PET-MAD, which also gave the vibrations, and relaxed with its cell in r²SCAN (our DFT code). The gap with vibrations is from one snapshot, so its difference from the gap at rest is noisy. A gap is at Γ. It passes over one filled level for every 20 anions, and up to as many empty ones that are spread over fewer than ten atoms. The optical permittivity is from r²SCAN in VASP.", "check_against_measurements": {"summary": "Barriers for holes were compared with 18 photoemission values from three groups, mostly of simple oxides on GaN. A change of insulator within one group's values was 0.63 eV off, against 1.03 eV for predicting no change, but among the metal oxides alone it was hardly better than predicting no change. Barriers for electrons failed the same check (1.6 eV off, no better than no change), and oxynitrides, the interface's own dipole and the other properties are unchecked.", "properties": {"barrier for holes": {"bar": "missed, with an error in a change of 0.63 eV, where 0.5 was allowed and predicting no change gives 1.03", "least_change_taken_as_resolved": "0.65 eV"}}, "failed": {"barrier for electrons": "an error in a change of 1.63 eV, against a bar of 0.50 and 1.60 for predicting no change"}}, "known_limit": "Against 12 measured cases on GaN and SiC, ten of this method's conduction edges were within about 0.8 eV, as often high as low. MgO's was about 3 eV too low, and that of an oxide of Al and Ti 1.5 eV too high. So a change in the barrier for electrons between insulators was no better than predicting none.", "caveats": ["By our own rule, a cell is partly crystallised if its cations' strongest Bragg peak is over half a perfect crystal's. Glassy ones have 0.15 to 0.4 of it, and some lie between.", "The hybrid's gaps of these glasses can miss those of real films by about 2 eV either way. Silica's is 9.9 eV against a measured 8.9 (Afanas'ev and Stesmans, 2000), and MgO's barriers on GaN are 2.3 eV for holes and 0.1 for electrons, against a measured 1.2 and 2.8 (Supardan and colleagues, 2019)."], "quench_ps": 14.7, "partly_crystallised": true, "density_g_cm3": 8.741, "optical_permittivity_zz": 4.082, "gap_ev": {"r2scan": 4.393, "hse06": 5.519, "dielectric_dependent_pbe0": 6.217, "dielectric_dependent_pbe0_with_vibrations": 5.959}, "cations": {"Hf": {"anions_around": 6.643, "median_bond_angstrom": 2.114}, "Zn": {"anions_around": 4.857, "median_bond_angstrom": 2.04}}, "largest_force_left_ev_angstrom": 0.036, "structure_from_learned_potential": {"lattice_angstrom": [[10.735, 0.0, 0.0], [0.0, 10.735, 0.0], [0.0, 0.0, 10.735]], "sites_fractional": [["O", 0.2749, 0.9156, 0.5289], ["Zn", 0.1982, 0.3845, 0.248], ["O", 0.0712, 0.2723, 0.1391], ["O", 0.0101, 0.7874, 0.0243], ["Hf", 0.0017, 0.5668, 0.4117], ["Zn", 0.1688, 0.2068, 0.9796], ["O", 0.16, 0.2455, 0.3691], ["Hf", 0.8034, 0.4569, 0.6389], ["O", 0.6162, 0.0418, 0.7248], ["O", 0.5102, 0.4726, 0.8333], ["Hf", 0.5732, 0.0032, 0.3454], ["O", 0.2707, 0.6101, 0.1069], ["O", 0.4866, 0.2382, 0.7733], ["O", 0.4899, 0.9002, 0.2061], ["O", 0.1563, 0.4678, 0.4413], ["Hf", 0.4291, 0.8719, 0.6269], ["Hf", 0.5019, 0.2652, 0.1663], ["Hf", 0.8869, 0.0182, 0.4741], ["O", 0.5308, 0.849, 0.4693], ["Hf", 0.0966, 0.4615, 0.8248], ["O", 0.2373, 0.8103, 0.2244], ["O", 0.9029, 0.406, 0.4645], ["Zn", 0.8875, 0.2207, 0.8445], ["Hf", 0.4025, 0.5199, 0.0079], ["O", 0.3359, 0.1489, 0.0238], ["O", 0.2447, 0.1965, 0.5977], ["O", 0.2716, 0.432, 0.9023], ["O", 0.9058, 0.1699, 0.3378], ["O", 0.4149, 0.1234, 0.2556], ["Zn", 0.3709, 0.374, 0.743], ["O", 0.9758, 0.3848, 0.6878], ["O", 0.6482, 0.1631, 0.2677], ["Hf", 0.5478, 0.5036, 0.457], ["O", 0.8217, 0.5858, 0.0908], ["O", 0.8085, 0.3942, 0.2259], ["O", 0.3911, 0.6063, 0.4011], ["O", 0.0092, 0.1401, 0.5818], ["O", 0.8203, 0.882, 0.6097], ["O", 0.3557, 0.3828, 0.1616], ["Zn", 0.3168, 0.1412, 0.4317], ["Hf", 0.9882, 0.771, 0.6589], ["Hf", 0.6763, 0.539, 0.193], ["Hf", 0.1407, 0.8586, 0.3899], ["O", 0.2049, 0.4365, 0.6696], ["O", 0.7432, 0.1372, 0.509], ["O", 0.607, 0.8004, 0.6987], ["Zn", 0.538, 0.6359, 0.7589], ["O", 0.6766, 0.628, 0.3627], ["Hf", 0.6989, 0.7652, 0.5139], ["Hf", 0.5324, 0.807, 0.0282], ["O", 0.4482, 0.6842, 0.9202], ["O", 0.7042, 0.7624, 0.9454], ["O", 0.1195, 0.0248, 0.086], ["O", 0.0467, 0.5037, 0.2285], ["O", 0.115, 0.8719, 0.7683], ["O", 0.7385, 0.2914, 0.7367], ["O", 0.8696, 0.0425, 0.8738], ["Hf", 0.6004, 0.1899, 0.6217], ["Hf", 0.3148, 0.9922, 0.1487], ["O", 0.018, 0.6242, 0.7736], ["O", 0.0299, 0.5444, 0.9927], ["O", 0.6016, 0.9682, 0.947], ["Hf", 0.0299, 0.9488, 0.9187], ["O", 0.0297, 0.3133, 0.9156], ["O", 0.1244, 0.6898, 0.5232], ["O", 0.5806, 0.3962, 0.302], ["O", 0.6662, 0.3608, 0.5238], ["Hf", 0.1683, 0.0323, 0.6642], ["Zn", 0.3792, 0.6963, 0.2483], ["O", 0.5662, 0.2067, 0.9981], ["O", 0.4193, 0.4359, 0.5711], ["O", 0.4886, 0.1022, 0.4926], ["O", 0.877, 0.6438, 0.5474], ["O", 0.892, 0.8172, 0.8197], ["Hf", 0.2808, 0.5719, 0.5522], ["O", 0.3574, 0.0024, 0.7429], ["Hf", 0.7257, 0.9134, 0.8126], ["O", 0.1259, 0.0959, 0.8364], ["Hf", 0.1007, 0.6717, 0.1384], ["O", 0.7395, 0.9145, 0.3838], ["O", 0.5264, 0.6531, 0.1491], ["O", 0.8026, 0.3245, 0.9822], ["O", 0.7811, 0.5314, 0.813], ["O", 0.0422, 0.918, 0.5477], ["Hf", 0.0658, 0.1214, 0.2539], ["Hf", 0.8716, 0.6576, 0.9218], ["Hf", 0.7598, 0.2826, 0.3678], ["Hf", 0.94, 0.4001, 0.0857], ["O", 0.5763, 0.4348, 0.0614], ["Hf", 0.4566, 0.0763, 0.8901], ["O", 0.0251, 0.7218, 0.307], ["O", 0.3722, 0.6978, 0.6586], ["O", 0.3774, 0.916, 0.9895], ["O", 0.9931, 0.9586, 0.3253], ["Hf", 0.0964, 0.306, 0.5492], ["O", 0.2179, 0.023, 0.3208], ["Hf", 0.6377, 0.3463, 0.8944], ["O", 0.6433, 0.5882, 0.5977]]}, "structure_after_r2scan": {"lattice_angstrom": [[10.57, -0.219, -0.239], [-0.219, 10.729, -0.1], [-0.239, -0.1, 10.837]], "sites_fractional": [["O", 0.277, 0.9236, 0.5345], ["Zn", 0.2039, 0.387, 0.2551], ["O", 0.0701, 0.2696, 0.1391], ["O", 0.0163, 0.7863, 0.0201], ["Hf", 0.0003, 0.5661, 0.4085], ["Zn", 0.1797, 0.2335, 0.9782], ["O", 0.1653, 0.2468, 0.3752], ["Hf", 0.8038, 0.4604, 0.6374], ["O", 0.6142, 0.0198, 0.6979], ["O", 0.4944, 0.4698, 0.8274], ["Hf", 0.5789, 0.0108, 0.3504], ["O", 0.2753, 0.6181, 0.1034], ["O", 0.4953, 0.2306, 0.7696], ["O", 0.4906, 0.8962, 0.2102], ["O", 0.1519, 0.4675, 0.4459], ["Hf", 0.4426, 0.8879, 0.6282], ["Hf", 0.4964, 0.2599, 0.159], ["Hf", 0.8862, 0.0135, 0.4687], ["O", 0.5303, 0.8548, 0.4699], ["Hf", 0.0948, 0.4652, 0.8276], ["O", 0.2385, 0.8104, 0.2336], ["O", 0.9062, 0.3997, 0.4675], ["Zn", 0.8766, 0.2175, 0.8547], ["Hf", 0.3986, 0.5194, 0.01], ["O", 0.3389, 0.1544, 0.0388], ["O", 0.2469, 0.2104, 0.6159], ["O", 0.2628, 0.4118, 0.9167], ["O", 0.9066, 0.1688, 0.3379], ["O", 0.4183, 0.1211, 0.2597], ["Zn", 0.3666, 0.3532, 0.72], ["O", 0.9772, 0.3866, 0.6876], ["O", 0.6505, 0.1609, 0.2541], ["Hf", 0.544, 0.4932, 0.4488], ["O", 0.8249, 0.5887, 0.091], ["O", 0.8178, 0.4017, 0.231], ["O", 0.3952, 0.6085, 0.4005], ["O", 0.0095, 0.1404, 0.5816], ["O", 0.8221, 0.8773, 0.6032], ["O", 0.3579, 0.3872, 0.1664], ["Zn", 0.3142, 0.1511, 0.439], ["Hf", 0.9877, 0.77, 0.6594], ["Hf", 0.6802, 0.5388, 0.1909], ["Hf", 0.1395, 0.8609, 0.3938], ["O", 0.2097, 0.4529, 0.6781], ["O", 0.7304, 0.1245, 0.4909], ["O", 0.6111, 0.787, 0.6968], ["Zn", 0.5277, 0.6332, 0.7579], ["O", 0.6758, 0.6238, 0.3615], ["Hf", 0.6924, 0.7611, 0.5088], ["Hf", 0.5315, 0.8091, 0.0271], ["O", 0.4429, 0.6841, 0.9191], ["O", 0.7058, 0.7683, 0.949], ["O", 0.1193, 0.0209, 0.0923], ["O", 0.0593, 0.5048, 0.2288], ["O", 0.1157, 0.8773, 0.7707], ["O", 0.741, 0.2868, 0.738], ["O", 0.871, 0.0402, 0.8775], ["Hf", 0.607, 0.1835, 0.6215], ["Hf", 0.311, 0.989, 0.1573], ["O", 0.0127, 0.6251, 0.7764], ["O", 0.029, 0.545, 0.9931], ["O", 0.5928, 0.9671, 0.9316], ["Hf", 0.0351, 0.9519, 0.9206], ["O", 0.0219, 0.317, 0.9154], ["O", 0.125, 0.6901, 0.5226], ["O", 0.5866, 0.3902, 0.2958], ["O", 0.6678, 0.3541, 0.5214], ["Hf", 0.1721, 0.035, 0.6695], ["Zn", 0.3969, 0.7096, 0.254], ["O", 0.5664, 0.2086, 0.9942], ["O", 0.4106, 0.428, 0.5555], ["O", 0.4808, 0.1039, 0.4932], ["O", 0.8773, 0.635, 0.547], ["O", 0.8893, 0.8146, 0.8154], ["Hf", 0.2857, 0.5774, 0.5515], ["O", 0.3574, 0.0069, 0.7455], ["Hf", 0.7235, 0.9087, 0.8113], ["O", 0.1386, 0.0993, 0.8457], ["Hf", 0.1048, 0.6739, 0.1404], ["O", 0.7381, 0.905, 0.3762], ["O", 0.5337, 0.6554, 0.1458], ["O", 0.7954, 0.3253, 0.9867], ["O", 0.7719, 0.5246, 0.8143], ["O", 0.0425, 0.9168, 0.5477], ["Hf", 0.0645, 0.1214, 0.2544], ["Hf", 0.8707, 0.6599, 0.9233], ["Hf", 0.7628, 0.2827, 0.3633], ["Hf", 0.9426, 0.4005, 0.0866], ["O", 0.5729, 0.4359, 0.0557], ["Hf", 0.4448, 0.0778, 0.9018], ["O", 0.0212, 0.72, 0.3048], ["O", 0.3755, 0.7104, 0.6564], ["O", 0.3716, 0.9194, 0.9964], ["O", 0.9904, 0.9576, 0.3257], ["Hf", 0.0928, 0.3115, 0.5541], ["O", 0.2173, 0.0253, 0.3249], ["Hf", 0.6323, 0.3519, 0.8879], ["O", 0.6405, 0.5815, 0.591]]}, "run_times": ["r²SCAN and HSE06 on the channel's crystal in our DFT code (4 atoms): 11 s on 16 vCPUs (Intel Xeon).", "melt, quench and vibrations of the glass with PET-MAD, 6 runs (98 atoms): 1,571 to 3,430 s each on 4 vCPUs (AMD EPYC).", "r²SCAN relaxation of the glass in our DFT code, 6 runs (98 atoms): 182 to 268 s each on 16 vCPUs (AMD EPYC, Intel Xeon).", "levels of the glass in our DFT code, once with HSE06 and twice with dielectric-dependent PBE0, 6 runs (98 atoms): 404 to 908 s each on 16 vCPUs (AMD EPYC, Intel Xeon).", "melt and quench of the insulator on the channel with PET-MAD, 10 runs (289 atoms): 1,062 to 3,374 s each on 16 vCPUs (AMD EPYC, Intel Xeon).", "r²SCAN relaxation of the stack in our DFT code, 10 runs (379 atoms): 439 to 1,462 s each on 16 vCPUs (AMD EPYC, Intel Xeon)."]}